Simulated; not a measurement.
{"subject": "Diffusion of V along the Σ11 (113)[1-10] symmetric tilt boundary of Cu (fcc)", "series": ["Solutes and the host's own atoms diffusing along the Σ11 (113)[1-10] symmetric tilt boundary of Cu (fcc), in which the moving element changes", "Diffusion of V along grain boundaries of Cu (fcc), in which the boundary changes", "Diffusion of V along the Σ11 (113)[1-10] symmetric tilt boundary of metals, in which the host changes"], "method": "Plane-wave PAW r²SCAN, at a cutoff of 450 eV, with no spin–orbit coupling, zero-point energy, tunnelling or entropy. The periodic cell has 176 sites and one defect, 9.8 Å from its images. Its size is fixed, as are the atoms at its second boundary, 12.0 Å away. The perfect crystal's cell has 108 sites, and meshes that are about as dense. A learned potential proposed the defect's forms and the hops between them, some of several atoms at once, within about 4.5 Å of the boundary. An optimiser of ours then relaxed on r²SCAN's forces the forms that might be lowest, and the forms and saddles of the lowest routes, aiming at 0.03 eV/Å, on 4 k-points and with a Gaussian smearing of 0.25 eV. It passed by those of the host's hops that the potential, corrected by the case's DFT results, put about 0.3 eV or more under their route's top. Hops in which atoms pass from site to site in a ring round the cell were left out. Each relaxed hop was traced from end to end, in steps that move no atom by more than about 1 Å, so a short one may have no points but its ends and its top. No frequencies were calculated. Each energy is a single point on 30 k-points, with a search for lower electronic states, extrapolated from a smearing of 0.15 eV. There the program solves a few k-points and interpolates to the rest, and the search's trials take a coarser mesh. The other methods are such single points on r²SCAN's deciding structures, on 30 k-points, scaled to their own volume of Cu: PBEsol (360 eV, lengths × 0.9964) and RPBE (360 eV, lengths × 1.0269). Lengths, charges and moments are r²SCAN's. A route is a chain of hops that carries V on without end, at least partly along the named direction, and its migration barrier is its highest point over that defect's lowest form. A guest and its vacancy or extra atom travel together, within about half the cell's width, so routes on which they part are left out. Each activation energy counts from the lowest state in its own cell, so where the boundary binds the mover it can have a higher one than the crystal and still carry more. An activation energy adds the cost of forming that defect from the lowest state of V in the same cell, with the host's atoms taken from or given to the perfect crystal.", "known_errors": "In random cases without a gap, a second search, twice as hard and on another potential, changed the easiest direction's value by 0.03 eV on average (2% of the mean value), and by over 0.1 eV in 4 of 32, and the other direction's by 0.02 eV on average (1% of the mean value), and by over 0.1 eV in 3 of 32. In tests, mostly of metals' grain boundaries, a new search in a cell of about twice the area changed the easiest direction's value by 0.15 eV on average (8% of the mean value), and by over 0.1 eV in 7 of 12, and the other direction's by 0.13 eV on average (6% of the mean value), and by over 0.1 eV in 3 of 11. One ordered boundary or interface at 0 K isn't a real one, which is more disordered and has many routes.", "lab_check": "This sort missed its lab check, of activation energies in metals. Differences between guests in one metal were off by 0.41 eV, or 148% of their measured size. Differences between metals' self-diffusion were off by 0.50 eV, or 54% of their measured size. Most guests' measurements are of the triple product, which includes segregation, and were compared with the route's top over the guest in the perfect crystal. The median of three of our higher-energy boundaries stood for a polycrystal. Each was taken in its easiest direction, though a real polycrystal needs the harder ones too.", "clean_boundary": {"method": "r²SCAN", "crystal": "fcc", "sigma": 11, "disorientation_deg": 50.48, "energy_J_m2": 0.348, "excess_volume_A": 0.14, "work_of_separation_J_m2": 3.36, "roomiest_hole_radius_A": 1.92, "roomiest_hole_radius_in_the_bulk_A": 1.79, "repeat_in_coincidence_cells": 1, "found_by": "A search of 2,376 trials on interatomic potentials, ranked by the learned PET-MAD, varied the grains' slide, the boundary's number of atoms and its repeat, at the crystal's composition. r²SCAN relaxed the lowest candidates, and this is the lowest of those that ended soundly, or the simplest that ties with it."}, "in_the_perfect_crystal": [{"defect": "V on a site", "searched": {"PET-MAD": {"starts": 5, "forms": 1}, "r²SCAN": {"forms": 1}}, "forms": [{"form": "A", "V": {"neighbours_A": {"Cu": [2.56, 2.56, 2.56, 2.56, 2.56, 2.56, 2.56, 2.56, 2.56, 2.56, 2.56, 2.56]}, "next_atom_beyond_those_A": 3.57, "Voronoi_volume_A3": 11.9, "from_the_nearest_Cu_site_A": 0.0, "Bader_charge_e": 1.01, "moment_muB": 2.01}, "over_the_lowest_form_eV": {"r²SCAN": 0.0}}], "lowest_form_over_the_lowest_state_of_V_here_eV": {"r²SCAN": 0.0, "PBEsol": 0.0, "RPBE": 0.0}}, {"defect": "V in place of Cu, with one Cu vacancy", "searched": {"PET-MAD": {"starts": 20, "forms": 4, "paths": 25}, "r²SCAN": {"forms": 8, "paths": 3, "further_tops_looked_at": 4}}, "forms": [{"form": "A", "V": {"neighbours_A": {"Cu": [2.56, 2.56, 2.56, 2.56, 2.56, 2.56, 2.56, 2.57, 2.57, 2.57, 2.57, 2.57]}, "next_atom_beyond_those_A": 3.56, "Voronoi_volume_A3": 11.9, "from_the_nearest_Cu_site_A": 0.01, "Bader_charge_e": 1.01, "moment_muB": 2.01}, "emptiest_Cu_site_before_it_was_emptied": {"neighbours_A": {"Cu": [2.53, 2.53, 2.53, 2.53, 2.53, 2.53, 2.53, 2.53, 2.53, 2.53, 2.53, 2.53]}, "next_atom_beyond_those_A": 3.58, "Voronoi_volume_A3": 11.4}, "nearest_atom_to_that_site_now_A": 2.49, "V_to_that_A": 6.69, "over_the_lowest_form_eV": {"r²SCAN": 0.0}}, {"form": "B", "V": {"neighbours_A": {"Cu": [2.55, 2.56, 2.56, 2.56, 2.56, 2.56, 2.57, 2.57, 2.57, 2.57, 2.58, 2.59]}, "next_atom_beyond_those_A": 3.55, "Voronoi_volume_A3": 11.9, "from_the_nearest_Cu_site_A": 0.02, "Bader_charge_e": 1.01, "moment_muB": 2.02}, "emptiest_Cu_site_before_it_was_emptied": {"neighbours_A": {"Cu": [2.53, 2.53, 2.53, 2.53, 2.53, 2.53, 2.53, 2.53, 2.53, 2.53, 2.53, 2.53]}, "next_atom_beyond_those_A": 3.58, "Voronoi_volume_A3": 11.4}, "nearest_atom_to_that_site_now_A": 2.45, "V_to_that_A": 5.04, "over_the_lowest_form_eV": {"r²SCAN": 0.03}}, {"form": "C", "V": {"neighbours_A": {"Cu": [2.52, 2.52, 2.52, 2.52, 2.56, 2.56, 2.61, 2.61, 2.61, 2.61, 2.64]}, "next_atom_beyond_those_A": 3.42, "Voronoi_volume_A3": 13.1, "from_the_nearest_Cu_site_A": 0.14, "Bader_charge_e": 1.01, "moment_muB": 2.14}, "emptiest_Cu_site_before_it_was_emptied": {"neighbours_A": {"Cu": [2.53, 2.53, 2.53, 2.53, 2.53, 2.53, 2.53, 2.53, 2.53, 2.53, 2.53, 2.53]}, "next_atom_beyond_those_A": 3.58, "Voronoi_volume_A3": 11.4}, "nearest_atom_to_that_site_now_A": 2.39, "V_to_that_A": 2.39, "over_the_lowest_form_eV": {"r²SCAN": 0.03}}, {"form": "D", "V": {"neighbours_A": {"Cu": [2.55, 2.55, 2.55, 2.55, 2.56, 2.56, 2.56, 2.56, 2.56, 2.56, 2.56, 2.56]}, "next_atom_beyond_those_A": 3.56, "Voronoi_volume_A3": 11.8, "from_the_nearest_Cu_site_A": 0.0, "Bader_charge_e": 1.01, "moment_muB": 2.01}, "emptiest_Cu_site_before_it_was_emptied": {"neighbours_A": {"Cu": [2.53, 2.53, 2.53, 2.53, 2.53, 2.53, 2.53, 2.53, 2.53, 2.53, 2.53, 2.53]}, "next_atom_beyond_those_A": 3.58, "Voronoi_volume_A3": 11.4}, "nearest_atom_to_that_site_now_A": 2.49, "V_to_that_A": 3.58, "over_the_lowest_form_eV": {"r²SCAN": 0.05}}], "lowest_form_over_the_lowest_state_of_V_here_eV": {"r²SCAN": 1.14, "PBEsol": 1.24, "RPBE": 0.99}, "main_hops": [{"hop": 1, "between_forms": ["C", "C"], "atoms_that_move_A": [["V", 2.26]], "V_at_the_top": {"neighbours_A": {"Cu": [2.4, 2.4, 2.4, 2.4, 2.75, 2.75, 2.75, 2.75]}, "next_atom_beyond_those_A": 3.28, "Voronoi_volume_A3": 14.9, "Bader_charge_e": 1.05, "moment_muB": 2.29}, "top_over_its_two_ends_eV": {"r²SCAN": [0.59, 0.59]}, "top_over_the_lowest_form_eV": {"r²SCAN": 0.62}}, {"hop": 2, "between_forms": ["D", "C"], "atoms_that_move_A": [["Cu", 2.43]], "Cu_at_the_top": {"neighbours_A": {"Cu": [2.33, 2.33, 2.35, 2.35, 2.68, 2.73, 2.75], "V": [2.71]}, "next_atom_beyond_those_A": 3.27, "Voronoi_volume_A3": 14.4, "Bader_charge_e": 0.01, "moment_muB": 0.03}, "top_over_its_two_ends_eV": {"r²SCAN": [0.71, 0.73]}, "top_over_the_lowest_form_eV": {"r²SCAN": 0.76}}], "lowest_route_in_any_direction": {"hops_in_a_repeat": 5, "repeat_A": 2.53, "highest_hop": 2, "migration_barrier_eV": {"r²SCAN": 0.76, "PBEsol": 0.79, "RPBE": 0.67}}}, {"defect": "V as an interstitial, or on a site beside an interstitial Cu atom", "not_calculated": "The learned potential put this defect's forms, and any routes that it found, over 1 eV above another's."}], "at_the_boundary": [{"defect": "V on a site", "searched": {"PET-MAD": {"starts": 21, "forms": 5}, "r²SCAN": {"forms": 4}}, "forms": [{"form": "A", "V": {"height_A": 0.0, "neighbours_A": {"Cu": [2.56, 2.57, 2.57, 2.57, 2.59, 2.59, 2.6, 2.6, 2.66, 2.66, 2.66, 2.66]}, "next_atom_beyond_those_A": 3.53, "Voronoi_volume_A3": 12.7, "from_the_nearest_Cu_site_A": 0.08, "Bader_charge_e": 1.02, "moment_muB": 2.17}, "over_the_lowest_form_eV": {"r²SCAN": 0.0}}, {"form": "B", "V": {"height_A": 4.36, "neighbours_A": {"Cu": [2.54, 2.55, 2.55, 2.55, 2.55, 2.57, 2.57, 2.57, 2.57, 2.57, 2.57, 2.57]}, "next_atom_beyond_those_A": 3.52, "Voronoi_volume_A3": 11.9, "from_the_nearest_Cu_site_A": 0.02, "Bader_charge_e": 1.02, "moment_muB": 1.99}, "over_the_lowest_form_eV": {"r²SCAN": 0.09}}], "lowest_form_over_the_lowest_state_of_V_here_eV": {"r²SCAN": 0.0, "PBEsol": 0.0, "RPBE": 0.0}}, {"defect": "V in place of Cu, with one Cu vacancy", "searched": {"PET-MAD": {"starts": 142, "forms": 113, "paths": 241}, "r²SCAN": {"forms": 18, "paths": 13, "further_tops_looked_at": 8}}, "forms": [{"form": "A", "V": {"height_A": 0.59, "neighbours_A": {"Cu": [2.49, 2.57, 2.57, 2.64, 2.64, 2.71, 2.71, 2.8, 2.96, 2.96, 3.02, 3.03]}, "next_atom_beyond_those_A": 3.35, "Voronoi_volume_A3": 15.3, "from_the_nearest_Cu_site_A": 0.61, "Bader_charge_e": 1.04, "moment_muB": 2.46}, "emptiest_Cu_site_before_it_was_emptied": {"height_A": 1.19, "neighbours_A": {"Cu": [2.39, 2.49, 2.51, 2.51, 2.51, 2.51, 2.53, 2.53, 2.57, 2.59, 2.59]}, "next_atom_beyond_those_A": 3.48, "Voronoi_volume_A3": 11.8}, "nearest_atom_to_that_site_now_A": 1.79, "V_to_that_A": 1.79, "over_the_lowest_form_eV": {"r²SCAN": 0.0}}, {"form": "B", "V": {"height_A": 1.14, "neighbours_A": {"Cu": [2.42, 2.51, 2.51, 2.54, 2.58, 2.59, 2.63, 2.65, 2.69, 2.7]}, "next_atom_beyond_those_A": 3.14, "Voronoi_volume_A3": 13.7, "from_the_nearest_Cu_site_A": 0.22, "Bader_charge_e": 1.01, "moment_muB": 2.23}, "emptiest_Cu_site_before_it_was_emptied": {"height_A": 1.19, "neighbours_A": {"Cu": [2.39, 2.49, 2.51, 2.51, 2.51, 2.51, 2.53, 2.53, 2.57, 2.59, 2.59]}, "next_atom_beyond_those_A": 3.48, "Voronoi_volume_A3": 11.8}, "nearest_atom_to_that_site_now_A": 2.19, "V_to_that_A": 2.31, "over_the_lowest_form_eV": {"r²SCAN": 0.32}}, {"form": "C", "V": {"height_A": 2.13, "neighbours_A": {"Cu": [2.52, 2.52, 2.54, 2.55, 2.57, 2.58, 2.58, 2.6, 2.62, 2.62, 2.66]}, "next_atom_beyond_those_A": 3.45, "Voronoi_volume_A3": 13.2, "from_the_nearest_Cu_site_A": 0.13, "Bader_charge_e": 1.0, "moment_muB": 2.15}, "emptiest_Cu_site_before_it_was_emptied": {"height_A": 1.19, "neighbours_A": {"Cu": [2.39, 2.49, 2.51, 2.51, 2.51, 2.51, 2.53, 2.53, 2.57, 2.59, 2.59]}, "next_atom_beyond_those_A": 3.48, "Voronoi_volume_A3": 11.8}, "nearest_atom_to_that_site_now_A": 2.18, "V_to_that_A": 2.38, "over_the_lowest_form_eV": {"r²SCAN": 0.35}}, {"form": "D", "V": {"height_A": 1.13, "neighbours_A": {"Cu": [2.42, 2.56, 2.56, 2.56, 2.57, 2.57, 2.58, 2.58, 2.59, 2.59, 2.61]}, "next_atom_beyond_those_A": 3.4, "Voronoi_volume_A3": 12.5, "from_the_nearest_Cu_site_A": 0.07, "Bader_charge_e": 1.01, "moment_muB": 2.1}, "emptiest_Cu_site_before_it_was_emptied": {"height_A": 1.19, "neighbours_A": {"Cu": [2.39, 2.49, 2.51, 2.51, 2.51, 2.51, 2.53, 2.53, 2.57, 2.59, 2.59]}, "next_atom_beyond_those_A": 3.48, "Voronoi_volume_A3": 11.8}, "nearest_atom_to_that_site_now_A": 2.22, "V_to_that_A": 4.39, "over_the_lowest_form_eV": {"r²SCAN": 0.36}}, {"form": "E", "V": {"height_A": 1.13, "neighbours_A": {"Cu": [2.41, 2.55, 2.55, 2.55, 2.56, 2.57, 2.57, 2.59, 2.59, 2.6, 2.64]}, "next_atom_beyond_those_A": 3.3, "Voronoi_volume_A3": 12.4, "from_the_nearest_Cu_site_A": 0.08, "Bader_charge_e": 0.99, "moment_muB": 2.08}, "emptiest_Cu_site_before_it_was_emptied": {"height_A": 1.19, "neighbours_A": {"Cu": [2.39, 2.49, 2.51, 2.51, 2.51, 2.51, 2.53, 2.53, 2.57, 2.59, 2.59]}, "next_atom_beyond_those_A": 3.48, "Voronoi_volume_A3": 11.8}, "nearest_atom_to_that_site_now_A": 2.21, "V_to_that_A": 3.47, "over_the_lowest_form_eV": {"r²SCAN": 0.41}}, {"form": "F", "V": {"height_A": 1.19, "neighbours_A": {"Cu": [2.46, 2.5, 2.51, 2.54, 2.54, 2.63, 2.65, 2.65, 2.68, 2.82]}, "next_atom_beyond_those_A": 3.23, "Voronoi_volume_A3": 14.0, "from_the_nearest_Cu_site_A": 0.28, "Bader_charge_e": 1.02, "moment_muB": 2.23}, "emptiest_Cu_site_before_it_was_emptied": {"height_A": 2.2, "neighbours_A": {"Cu": [2.49, 2.51, 2.51, 2.53, 2.53, 2.54, 2.54, 2.54, 2.54, 2.55, 2.57, 2.57]}, "next_atom_beyond_those_A": 3.55, "Voronoi_volume_A3": 11.5}, "nearest_atom_to_that_site_now_A": 2.27, "V_to_that_A": 2.27, "over_the_lowest_form_eV": {"r²SCAN": 0.51}}, {"form": "G", "V": {"height_A": 1.22, "neighbours_A": {"Cu": [2.46, 2.52, 2.53, 2.57, 2.57, 2.57, 2.58, 2.62, 2.62, 2.69]}, "next_atom_beyond_those_A": 3.38, "Voronoi_volume_A3": 13.8, "from_the_nearest_Cu_site_A": 0.16, "Bader_charge_e": 1.0, "moment_muB": 2.25}, "emptiest_Cu_site_before_it_was_emptied": {"height_A": 2.2, "neighbours_A": {"Cu": [2.49, 2.51, 2.51, 2.53, 2.53, 2.54, 2.54, 2.54, 2.54, 2.55, 2.57, 2.57]}, "next_atom_beyond_those_A": 3.55, "Voronoi_volume_A3": 11.5}, "nearest_atom_to_that_site_now_A": 2.34, "V_to_that_A": 2.34, "over_the_lowest_form_eV": {"r²SCAN": 0.58}}], "lowest_form_over_the_lowest_state_of_V_here_eV": {"r²SCAN": 0.74, "PBEsol": 0.93, "RPBE": 0.72}, "main_hops": [{"hop": 1, "between_forms": ["B", "B"], "atoms_that_move_A": [["V", 2.09]], "V_at_the_top": {"height_A": 1.05, "neighbours_A": {"Cu": [2.42, 2.44, 2.45, 2.54, 2.56, 2.74, 2.75, 2.77, 2.78]}, "next_atom_beyond_those_A": 3.29, "Voronoi_volume_A3": 14.8, "Bader_charge_e": 1.02, "moment_muB": 2.34}, "top_over_its_two_ends_eV": {"r²SCAN": [0.2, 0.2]}, "top_over_the_lowest_form_eV": {"r²SCAN": 0.53}}, {"hop": 2, "between_forms": ["A", "E"], "atoms_that_move_A": [["Cu", 2.33]], "Cu_at_the_top": {"height_A": 1.12, "neighbours_A": {"Cu": [2.35, 2.37, 2.42, 2.6, 2.63, 2.68, 2.9, 2.93], "V": [2.43]}, "next_atom_beyond_those_A": 3.02, "Voronoi_volume_A3": 14.0, "Bader_charge_e": -0.07, "moment_muB": 0.06}, "top_over_its_two_ends_eV": {"r²SCAN": [0.56, 0.15]}, "top_over_the_lowest_form_eV": {"r²SCAN": 0.56}}, {"hop": 3, "between_forms": ["E", "B"], "atoms_that_move_A": [["Cu", 2.01]], "Cu_at_the_top": {"height_A": 0.08, "neighbours_A": {"Cu": [2.36, 2.46, 2.49, 2.65, 2.77, 2.79, 2.99], "V": [2.74]}, "next_atom_beyond_those_A": 3.05, "Voronoi_volume_A3": 15.3, "Bader_charge_e": 0.06, "moment_muB": 0.04}, "top_over_its_two_ends_eV": {"r²SCAN": [0.24, 0.33]}, "top_over_the_lowest_form_eV": {"r²SCAN": 0.65}}, {"hop": 4, "between_forms": ["F", "C"], "atoms_that_move_A": [["V", 2.14]], "V_at_the_top": {"height_A": 1.65, "neighbours_A": {"Cu": [2.42, 2.44, 2.44, 2.45, 2.65, 2.8, 2.9, 2.93]}, "next_atom_beyond_those_A": 3.1, "Voronoi_volume_A3": 15.1, "Bader_charge_e": 1.04, "moment_muB": 2.35}, "top_over_its_two_ends_eV": {"r²SCAN": [0.32, 0.48]}, "top_over_the_lowest_form_eV": {"r²SCAN": 0.83}}, {"hop": 5, "between_forms": ["E", "one that isn't listed"], "atoms_that_move_A": [["Cu", 2.36]], "Cu_at_the_top": {"height_A": 1.63, "neighbours_A": {"Cu": [2.36, 2.36, 2.36, 2.38, 2.63, 2.7, 2.73, 2.75, 2.79]}, "next_atom_beyond_those_A": 3.25, "Voronoi_volume_A3": 14.1, "Bader_charge_e": 0.07, "moment_muB": 0.0}, "top_over_the_lowest_form_eV": {"r²SCAN": 0.99}}, {"hop": 6, "between_forms": ["one that isn't listed", "one that isn't listed"], "atoms_that_move_A": [["Cu", 2.41]], "Cu_at_the_top": {"height_A": 1.55, "neighbours_A": {"Cu": [2.35, 2.36, 2.36, 2.37]}, "next_atom_beyond_those_A": 2.65, "Voronoi_volume_A3": 14.5, "Bader_charge_e": 0.05, "moment_muB": 0.01}, "top_over_the_lowest_form_eV": {"r²SCAN": 1.02}}, {"hop": 7, "between_forms": ["one that isn't listed", "one that isn't listed"], "atoms_that_move_A": [["Cu", 2.38]], "Cu_at_the_top": {"height_A": 1.63, "neighbours_A": {"Cu": [2.34, 2.35, 2.36, 2.36, 2.63, 2.77, 2.8, 2.82]}, "next_atom_beyond_those_A": 3.21, "Voronoi_volume_A3": 14.5, "Bader_charge_e": 0.07, "moment_muB": -0.0}, "top_over_the_lowest_form_eV": {"r²SCAN": 1.07}}, {"hop": 8, "between_forms": ["G", "D"], "atoms_that_move_A": [["Cu", 2.43]], "Cu_at_the_top": {"height_A": 1.56, "neighbours_A": {"Cu": [2.36, 2.36, 2.36, 2.36]}, "next_atom_beyond_those_A": 2.63, "Voronoi_volume_A3": 14.5, "Bader_charge_e": 0.05, "moment_muB": 0.01}, "top_over_its_two_ends_eV": {"r²SCAN": [0.5, 0.71]}, "top_over_the_lowest_form_eV": {"r²SCAN": 1.08}}], "lowest_route_along_[1-10]": {"hops_in_a_repeat": 5, "repeat_A": {"[1-10]": 2.53, "[33-2]": 0.0}, "highest_hop": 3, "migration_barrier_eV": {"r²SCAN": 0.65, "PBEsol": 0.54, "RPBE": 0.47}}, "lowest_route_along_[33-2]": {"hops_in_a_repeat": 16, "repeat_A": {"[1-10]": 1.26, "[33-2]": 4.19}, "highest_hop": 8, "migration_barrier_eV": {"r²SCAN": 1.08, "PBEsol": 1.02, "RPBE": 0.87}}}, {"defect": "V as an interstitial, or on a site beside an interstitial Cu atom", "not_calculated": "The learned potential put this defect's forms, and any routes that it found, over 1 eV above another's."}], "result": {"in the perfect crystal": {"carried_in_r²SCAN_by": "V in place of Cu, with one Cu vacancy", "activation_energy_eV": {"r²SCAN": 1.91, "PBEsol": 2.03, "RPBE": 1.66}}, "along [1-10]": {"carried_in_r²SCAN_by": "V in place of Cu, with one Cu vacancy", "activation_energy_eV": {"r²SCAN": 1.39, "PBEsol": 1.46, "RPBE": 1.19}}, "along [33-2]": {"carried_in_r²SCAN_by": "V in place of Cu, with one Cu vacancy", "activation_energy_eV": {"r²SCAN": 1.82, "PBEsol": 1.94, "RPBE": 1.59}}, "segregation_energy_eV_negative_if_bound": {"r²SCAN": -0.1, "PBEsol": -0.08, "RPBE": -0.06}, "easiest_top_over_the_lowest_state_in_the_perfect_crystal_eV": {"r²SCAN": 1.29, "PBEsol": 1.38, "RPBE": 1.13}, "easiest_direction_less_the_perfect_crystal_eV": {"r²SCAN": -0.51, "PBEsol": -0.57, "RPBE": -0.46}, "agreement": "The methods agree on the sign. In r²SCAN, PBEsol and RPBE the activation energy is lower along the boundary. They span 0.11 eV, or 19% of the largest.", "with_the_segregation_energy_counted": {"about": "That difference plus the segregation energy is the change in the activation energy of the flux of V, while it's dilute and in equilibrium with the perfect crystal. A strongly bound one soon fills its sites, and then gains less.", "easiest_direction_less_the_perfect_crystal_eV": {"r²SCAN": -0.61, "PBEsol": -0.65, "RPBE": -0.53}, "agreement": "The methods agree on the sign. In r²SCAN, PBEsol and RPBE that flux has a lower activation energy along the boundary. They span 0.12 eV, or 18% of the largest."}, "log10_rates": {"about": "The common logarithm of (kT/h) exp(−E/kT), per second, with that activation energy as E. The prefactor is assumed, and entropies and correlation are left out, so it may be off by a few powers of ten.", "at_100_C": {"easiest direction": {"r²SCAN": -5.9, "PBEsol": -6.8, "RPBE": -3.2, "spread": 3.6}, "perfect crystal": {"r²SCAN": -12.9, "PBEsol": -14.5, "RPBE": -9.5, "spread": 5.0}}, "at_400_C": {"easiest direction": {"r²SCAN": 2.7, "PBEsol": 2.2, "RPBE": 4.2, "spread": 2.0}, "perfect crystal": {"r²SCAN": -1.2, "PBEsol": -2.1, "RPBE": 0.7, "spread": 2.8}}}}, "structures": {"of": "V in place of Cu, with one Cu vacancy, at the boundary, relaxed in r²SCAN", "cell_A": [[5.0567, -8.3857, 0.0], [5.0567, 8.3857, 0.0], [0.0, 0.0, 24.0057]], "boundary_at_z_A": 12.0, "symbols": "Cu Cu Cu Cu Cu Cu Cu Cu Cu Cu Cu Cu Cu Cu Cu Cu Cu Cu Cu Cu Cu Cu Cu Cu Cu Cu Cu Cu Cu Cu Cu Cu Cu Cu Cu Cu Cu Cu Cu Cu Cu Cu Cu Cu Cu Cu Cu Cu Cu Cu Cu Cu Cu Cu Cu Cu Cu Cu Cu Cu Cu Cu Cu Cu Cu Cu Cu Cu Cu Cu Cu Cu Cu Cu Cu Cu Cu Cu Cu Cu Cu Cu Cu Cu Cu Cu Cu Cu Cu Cu Cu Cu Cu Cu Cu Cu Cu Cu Cu Cu Cu Cu Cu Cu Cu Cu Cu Cu Cu Cu Cu Cu Cu Cu Cu Cu Cu Cu Cu Cu Cu Cu Cu Cu Cu Cu Cu Cu Cu Cu Cu Cu Cu Cu Cu Cu Cu Cu Cu Cu Cu Cu Cu Cu Cu Cu Cu Cu Cu Cu Cu Cu Cu Cu Cu Cu Cu Cu Cu Cu Cu Cu Cu Cu Cu Cu Cu Cu Cu Cu Cu Cu Cu Cu V", "lowest_form_A": [[3.16, 2.12, 0.0], [1.9, 0.2, 1.2], [1.9, 0.2, 22.81], [5.69, 2.12, 0.0], [4.42, 0.2, 1.2], [4.42, 0.2, 22.81], [6.95, 6.31, 0.0], [5.69, 4.39, 1.2], [5.69, 4.39, 22.81], [6.95, -2.08, 0.0], [5.69, -4.0, 1.2], [5.69, -4.0, 22.81], [8.22, 2.12, 0.0], [6.95, 0.2, 1.2], [6.95, 0.2, 22.81], [9.48, 6.31, 0.0], [8.22, 4.39, 1.2], [8.22, 4.39, 22.81], [9.48, -2.08, 0.0], [8.22, -4.0, 1.2], [8.22, -4.0, 22.81], [10.75, 2.12, 0.0], [9.48, 0.2, 1.2], [9.48, 0.2, 22.81], [1.9, 2.47, 2.21], [0.64, 0.57, 3.33], [3.17, 2.85, 4.39], [1.91, 0.95, 5.49], [1.91, 3.24, 6.57], [0.66, 1.34, 7.65], [3.16, 3.63, 8.76], [1.92, 1.74, 9.87], [0.6, 1.95, 12.02], [1.92, 1.76, 14.14], [3.16, 3.61, 15.29], [0.66, 1.32, 16.35], [1.91, 3.23, 17.45], [1.91, 0.94, 18.52], [3.17, 2.84, 19.62], [0.64, 0.56, 20.67], [1.9, 2.47, 21.8], [4.42, 2.47, 2.21], [3.16, 0.57, 3.33], [5.69, 2.85, 4.38], [4.43, 0.95, 5.48], [4.43, 3.23, 6.55], [3.17, 1.34, 7.65], [5.71, 3.61, 8.67], [4.44, 1.7, 9.79], [4.49, 3.95, 10.81], [3.25, 1.95, 12.02], [4.38, 3.95, 13.18], [4.44, 1.7, 14.22], [5.7, 3.6, 15.31], [3.17, 1.32, 16.35], [4.44, 3.22, 17.46], [4.43, 0.94, 18.52], [5.7, 2.84, 19.62], [3.17, 0.56, 20.67], [4.43, 2.47, 21.8], [5.69, 6.66, 2.21], [4.43, 4.76, 3.33], [6.96, 7.04, 4.38], [5.7, 5.14, 5.48], [5.7, 7.43, 6.54], [4.43, 5.52, 7.64], [6.98, 7.81, 8.68], [5.71, 5.89, 9.79], [5.72, 8.14, 10.8], [4.43, 6.22, 12.0], [5.73, 8.14, 13.21], [5.7, 5.87, 14.19], [6.98, 7.79, 15.32], [4.43, 5.51, 16.36], [5.71, 7.41, 17.47], [5.7, 5.13, 18.52], [6.96, 7.03, 19.62], [4.43, 4.76, 20.68], [5.69, 6.66, 21.8], [5.69, -1.72, 2.2], [4.43, -3.62, 3.33], [6.96, -1.34, 4.38], [5.7, -3.24, 5.48], [5.71, -0.96, 6.53], [4.46, -2.87, 7.64], [6.98, -0.59, 8.69], [5.73, -2.49, 9.84], [5.69, -0.18, 10.8], [4.48, -2.16, 12.0], [5.69, -0.18, 13.21], [5.74, -2.52, 14.16], [6.98, -0.61, 15.32], [4.46, -2.88, 16.36], [5.71, -0.97, 17.47], [5.7, -3.25, 18.53], [6.96, -1.35, 19.63], [4.43, -3.63, 20.68], [5.69, -1.72, 21.8], [6.96, 2.47, 2.21], [5.69, 0.57, 3.33], [8.23, 2.85, 4.38], [6.97, 0.94, 5.48], [6.97, 3.23, 6.53], [5.71, 1.32, 7.63], [8.24, 3.61, 8.67], [6.98, 1.72, 9.8], [6.98, 3.98, 10.8], [5.74, 2.07, 12.01], [6.98, 3.97, 13.19], [6.98, 1.7, 14.22], [8.25, 3.6, 15.31], [5.71, 1.31, 16.37], [6.97, 3.22, 17.46], [6.97, 0.94, 18.53], [8.23, 2.84, 19.62], [5.69, 0.56, 20.67], [6.96, 2.47, 21.8], [8.22, 6.66, 2.21], [6.96, 4.76, 3.33], [9.49, 7.04, 4.38], [8.24, 5.14, 5.48], [8.24, 7.43, 6.54], [6.97, 5.52, 7.63], [9.5, 7.8, 8.68], [8.24, 5.89, 9.79], [8.24, 8.14, 10.8], [6.99, 6.24, 12.0], [8.24, 8.14, 13.21], [8.26, 5.87, 14.19], [9.51, 7.78, 15.33], [6.98, 5.51, 16.36], [8.24, 7.41, 17.47], [8.23, 5.13, 18.52], [9.49, 7.04, 19.63], [6.96, 4.75, 20.67], [8.22, 6.66, 21.8], [8.22, -1.72, 2.2], [6.96, -3.62, 3.33], [9.49, -1.34, 4.38], [8.23, -3.24, 5.48], [8.23, -0.96, 6.54], [6.97, -2.86, 7.65], [9.51, -0.58, 8.68], [8.23, -2.49, 9.84], [8.27, -0.18, 10.8], [6.98, -1.9, 12.03], [8.28, -0.18, 13.21], [8.22, -2.52, 14.16], [9.51, -0.6, 15.33], [6.97, -2.87, 16.36], [8.24, -0.97, 17.47], [8.23, -3.25, 18.53], [9.49, -1.35, 19.63], [6.96, -3.63, 20.68], [8.22, -1.72, 21.8], [9.49, 2.47, 2.21], [8.22, 0.57, 3.33], [10.76, 2.85, 4.39], [9.5, 0.95, 5.48], [9.51, 3.23, 6.55], [8.24, 1.32, 7.63], [10.79, 3.63, 8.76], [9.51, 1.71, 9.79], [9.47, 3.96, 10.81], [8.23, 2.07, 12.01], [9.59, 3.95, 13.18], [9.52, 1.7, 14.22], [10.79, 3.61, 15.29], [8.24, 1.31, 16.37], [9.5, 3.22, 17.46], [9.5, 0.94, 18.52], [10.76, 2.84, 19.62], [8.22, 0.56, 20.67], [9.48, 2.47, 21.8], [1.92, 4.07, 11.41]], "top_of_the_easiest_route_A": [[3.16, 2.12, 0.0], [1.9, 0.2, 1.2], [1.9, 0.2, 22.81], [5.69, 2.12, 0.0], [4.42, 0.2, 1.2], [4.42, 0.2, 22.81], [6.95, 6.31, 0.0], [5.69, 4.39, 1.2], [5.69, 4.39, 22.81], [6.95, -2.08, 0.0], [5.69, -4.0, 1.2], [5.69, -4.0, 22.81], [8.22, 2.12, 0.0], [6.95, 0.2, 1.2], [6.95, 0.2, 22.81], [9.48, 6.31, 0.0], [8.22, 4.39, 1.2], [8.22, 4.39, 22.81], [9.48, -2.08, 0.0], [8.22, -4.0, 1.2], [8.22, -4.0, 22.81], [10.75, 2.12, 0.0], [9.48, 0.2, 1.2], [9.48, 0.2, 22.81], [1.9, 2.47, 2.2], [0.63, 0.57, 3.33], [3.16, 2.85, 4.38], [1.9, 0.95, 5.47], [1.9, 3.24, 6.52], [0.64, 1.33, 7.62], [3.19, 3.63, 8.67], [1.92, 1.69, 9.77], [0.65, 2.04, 12.02], [2.06, 3.95, 13.26], [1.94, 1.69, 14.23], [3.23, 3.61, 15.35], [0.66, 1.31, 16.38], [1.93, 3.22, 17.48], [1.92, 0.94, 18.53], [3.18, 2.84, 19.63], [0.64, 0.56, 20.68], [1.9, 2.47, 21.8], [4.42, 2.47, 2.2], [3.16, 0.57, 3.33], [5.69, 2.85, 4.37], [4.43, 0.95, 5.48], [4.44, 3.24, 6.53], [3.17, 1.34, 7.64], [5.67, 3.63, 8.7], [4.42, 1.82, 9.88], [4.47, 4.08, 11.92], [3.17, 1.96, 12.04], [4.46, 1.76, 14.17], [5.72, 3.61, 15.3], [3.2, 1.32, 16.37], [4.46, 3.23, 17.47], [4.45, 0.94, 18.52], [5.71, 2.84, 19.63], [3.17, 0.56, 20.68], [4.43, 2.47, 21.8], [5.69, 6.67, 2.2], [4.42, 4.76, 3.33], [6.96, 7.05, 4.37], [5.69, 5.15, 5.47], [5.69, 7.43, 6.52], [4.43, 5.54, 7.64], [6.96, 7.78, 8.67], [5.67, 5.87, 9.85], [5.72, 8.2, 10.8], [4.44, 6.45, 12.0], [5.75, 8.18, 13.21], [5.71, 5.86, 14.16], [6.99, 7.78, 15.33], [4.46, 5.52, 16.36], [5.72, 7.41, 17.48], [5.71, 5.14, 18.53], [6.97, 7.04, 19.63], [4.44, 4.76, 20.68], [5.7, 6.66, 21.8], [5.69, -1.72, 2.21], [4.42, -3.62, 3.33], [6.95, -1.34, 4.38], [5.69, -3.24, 5.48], [5.69, -0.95, 6.54], [4.42, -2.85, 7.64], [6.96, -0.57, 8.68], [5.69, -2.47, 9.8], [5.69, -0.2, 10.8], [4.47, -2.14, 12.0], [5.72, -0.21, 13.21], [5.75, -2.5, 14.2], [6.99, -0.6, 15.33], [4.46, -2.87, 16.36], [5.72, -0.97, 17.47], [5.71, -3.25, 18.52], [6.97, -1.35, 19.63], [4.43, -3.63, 20.67], [5.7, -1.72, 21.8], [6.95, 2.47, 2.2], [5.69, 0.57, 3.33], [8.21, 2.85, 4.37], [6.95, 0.95, 5.48], [6.95, 3.23, 6.53], [5.68, 1.35, 7.66], [8.2, 3.62, 8.68], [6.96, 1.72, 9.79], [6.88, 3.96, 10.81], [5.76, 1.99, 12.02], [6.96, 3.96, 13.18], [6.98, 1.71, 14.22], [8.26, 3.6, 15.31], [5.72, 1.33, 16.36], [6.98, 3.22, 17.46], [6.97, 0.94, 18.52], [8.23, 2.84, 19.62], [5.7, 0.56, 20.68], [6.96, 2.47, 21.8], [8.22, 6.66, 2.2], [6.95, 4.77, 3.33], [9.48, 7.05, 4.38], [8.22, 5.15, 5.48], [8.22, 7.43, 6.54], [6.94, 5.52, 7.64], [9.48, 7.83, 8.68], [8.2, 5.9, 9.8], [8.24, 8.16, 10.81], [6.97, 6.23, 12.0], [8.27, 8.14, 13.21], [8.26, 5.86, 14.19], [9.52, 7.79, 15.32], [6.98, 5.51, 16.36], [8.24, 7.41, 17.47], [8.24, 5.13, 18.52], [9.5, 7.04, 19.63], [6.97, 4.76, 20.68], [8.22, 6.66, 21.8], [8.21, -1.72, 2.2], [6.95, -3.62, 3.33], [9.48, -1.34, 4.37], [8.22, -3.24, 5.48], [8.22, -0.95, 6.53], [6.96, -2.86, 7.65], [9.5, -0.57, 8.68], [8.26, -2.47, 9.83], [8.22, -0.16, 10.8], [7.0, -2.1, 12.02], [8.25, -0.17, 13.21], [8.29, -2.51, 14.17], [9.52, -0.6, 15.32], [7.0, -2.88, 16.36], [8.25, -0.97, 17.48], [8.24, -3.25, 18.53], [9.5, -1.35, 19.63], [6.96, -3.63, 20.68], [8.22, -1.72, 21.8], [9.48, 2.47, 2.21], [8.21, 0.57, 3.33], [10.75, 2.85, 4.38], [9.48, 0.95, 5.47], [9.47, 3.24, 6.53], [8.23, 1.33, 7.63], [10.74, 3.61, 8.66], [9.51, 1.72, 9.8], [9.44, 3.99, 10.79], [8.25, 2.09, 12.01], [9.58, 3.98, 13.18], [9.52, 1.71, 14.22], [10.8, 3.6, 15.34], [8.25, 1.32, 16.38], [9.51, 3.22, 17.47], [9.5, 0.94, 18.53], [10.76, 2.84, 19.63], [8.23, 0.57, 20.68], [9.49, 2.47, 21.8], [1.95, 3.97, 10.85]]}, "run_times": ["search for forms and paths on the learned potential PET-MAD, 19 runs (107 to 176 atoms): 1 to 2,191 s each on 8 vCPUs (AMD EPYC, AMD EPYC 9755, Intel Xeon).", "search for forms and paths on the learned potential PET-MAD, 2 runs (175 to 177 atoms): 1,482 to 8,600 s each on 16 vCPUs (AMD EPYC 9755).", "force constants on the learned potential PET-MAD, from which DFT's optimiser starts, 17 runs (175 to 176 atoms): 68 to 246 s each on 8 vCPUs (AMD EPYC 9755).", "r²SCAN relaxations of forms, paths and saddles in the DFT code, 20 runs (175 to 176 atoms): 23 to 102 s each on one H100.", "r²SCAN single point, with a search for lower electronic states, in the DFT code, 24 runs (107 to 176 atoms): 31 to 94 s each on one H100.", "PBEsol stresses of the perfect crystal, for its lattice, in the DFT code (1 atoms): 4 s on 16 vCPUs (AMD EPYC).", "PBEsol single point, with a search for lower electronic states, in the DFT code, 9 runs (107 to 176 atoms): 20 to 46 s each on one H100.", "RPBE stresses of the perfect crystal, for its lattice, in the DFT code (1 atoms): 5 s on 16 vCPUs (AMD EPYC).", "RPBE single point, with a search for lower electronic states, in the DFT code, 9 runs (107 to 176 atoms): 22 to 47 s each on one H100.", "r²SCAN single point, with a search for lower electronic states, in the DFT code, 2 runs (108 to 176 atoms): 371 to 789 s each on 16 vCPUs (AMD EPYC).", "PBEsol single point, with a search for lower electronic states, in the DFT code (176 atoms): 521 s on 16 vCPUs (AMD EPYC).", "RPBE single point, with a search for lower electronic states, in the DFT code (176 atoms): 469 s on 16 vCPUs (AMD EPYC).", "r²SCAN relaxations of forms, paths and saddles in the DFT code, 17 runs (107 to 108 atoms): 295 to 1,580 s each on 8 vCPUs (AMD EPYC 9755).", "PBEsol single point, with a search for lower electronic states, in the DFT code (108 atoms): 311 s on 8 vCPUs (AMD EPYC).", "RPBE single point, with a search for lower electronic states, in the DFT code (108 atoms): 339 s on 8 vCPUs (AMD EPYC)."]}